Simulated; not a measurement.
{"formula": "NbRu6Al5", "space_group": "Cmmm", "property": "relaxed structure and formation energy", "method": {"name": "r²SCAN", "program": "dft", "known_error": "On alloys and other crystals with few anions or none in our tests, it missed measured formation enthalpies by 0.05 eV per atom and volumes by 1.5% on average. Its competing phases and elements may have used any of our builds. Put on one zero, their energies agreed within 0.13 meV per atom in nine of ten, but about one magnetic run in fifty ended in another state."}, "notes": ["A learned potential took the relaxation's first steps, and DFT finished it. No distortion of lower symmetry was looked for, except any that an order of spins or orbitals brings, so the crystal may be unstable against one.", "The hull is built from a list of measured and predicted phases of these elements, in the same method. Most of those were relaxed by a learned potential and then loosely by DFT, which in a few left the potential's cell as it was.", "In our tests the cohesive energies of 22 transition metals missed by 0.4 eV per atom on average, and a compound carries its elements' errors in proportion.", "The states at the Fermi level are averaged over about 0.1 eV.", "A label such as Ru1 counts that element's sites, in the structure's order.", "The formation energy is relative to bcc Nb, hcp Ru and fcc Al."], "structure": {"cell": {"a": 4.268, "b": 12.743, "c": 6.047}, "sites": [["Nb", "2a", 0, 0, 0], ["Ru", "4l", 0, 0.5, 0.2563], ["Ru", "8n", 0, 0.169, 0.2526], ["Al", "2d", 0, 0, 0.5], ["Al", "4i", 0, 0.3334, 0], ["Al", "4j", 0, 0.3344, 0.5]], "relaxed_in": "r²SCAN", "before_relaxation": {"source": "a guess, made by putting other elements into a known structure and scaling its cell", "space_group": "Cmmm", "cell": {"a": 4.321, "b": 12.89, "c": 6.099}, "sites": [["Nb", "2a", 0, 0, 0], ["Ru", "4l", 0, 0.5, 0.2589], ["Ru", "8n", 0, 0.1706, 0.2522], ["Al", "2d", 0, 0, 0.5], ["Al", "4i", 0, 0.3373, 0], ["Al", "4j", 0, 0.3351, 0.5]]}}, "values": {"formation_energy_eV_per_atom": -0.732, "energy_above_hull_meV_per_atom": 0, "cohesive_energy_eV_per_atom": 5.91, "band_gap_eV": 0.0, "states_at_fermi_level_per_eV_per_atom": 0.69, "unenhanced_sommerfeld_coefficient_mJ_per_K2_per_mol_of_atoms": 1.64, "density_g_per_cm3": 8.42, "volume_Å3_per_atom": 13.7, "magnetic_order": "none", "dimensions_of_bonding": 3, "is_polar": false, "nearest_neighbours_Å": {"Ru–Al": 2.57, "Nb–Ru": 2.64}, "neighbours": {"Nb": "8 Ru at 2.64 Å and 6 Al (4 at 3.01 and 2 at 3.02 Å)", "Ru1": "6 Al (2 at 2.57, 2 at 2.59 and 2 at 2.63 Å), 2 Nb at 2.64 Å and 6 Ru (1 at 2.95, 4 at 3.03 and 1 at 3.10 Å)", "Ru2": "7 Al (2 at 2.59, 2 at 2.61 and 3 at 2.62 Å), 1 Nb at 2.64 Å and 6 Ru at 2.97 to 3.05 Å", "Al1": "8 Ru (4 at 2.59 and 4 at 2.62 Å), 4 Al at 3.00 Å and 2 Nb at 3.02 Å", "Al2": "8 Ru (2 at 2.59, 4 at 2.62 and 2 at 2.63 Å), 2 Nb at 3.01 Å and 4 Al (2 at 3.01 and 2 at 3.02 Å)", "Al3": "8 Ru (2 at 2.57, 2 at 2.59 and 4 at 2.61 Å) and 6 Al (2 at 3.00, 2 at 3.02 and 2 at 3.03 Å)"}, "lowest_mixture_of_other_formulas": [{"formula": "RuAl", "space_group": "Pm-3m", "share_of_atoms": 0.667, "formation_energy_eV_per_atom": -0.712, "structure_is_from": "the Materials Project"}, {"formula": "Ru2NbAl", "space_group": "Fm-3m", "share_of_atoms": 0.333, "formation_energy_eV_per_atom": -0.749, "structure_is_from": "the Materials Project"}], "energy_above_that_mixture_meV_per_atom": -8}, "notes_on_the_results": {"notes": ["Another structure of this formula, one from Alexandria in space group Immm, lies 1 meV per atom below the crystal, which counts as a tie, and has nearly the same volume.", "No lower state came from starting with parallel or opposed spins."]}, "run_times": {"relaxation_and_ground_state": ["The learned potential PET-MAD, first guess at the structure, which DFT may not use (12 atoms): 11 s on 4 vCPUs (AMD EPYC).", "r²SCAN single point, 8 runs (12 atoms): from 9 s (192 k-points, light settings) to 23 s (192 k-points, spin-polarised, light settings) on 4 vCPUs, summing to 2.1 min.", "r²SCAN single point, 3 runs (spin-polarised, light settings): from 7 s (12 atoms, 192 k-points) to 13 s (24 atoms, 96 k-points) on 16 vCPUs (AMD EPYC), summing to 28 s.", "r²SCAN relaxation (12 atoms, 216 k-points, 5 steps): 12 s on 16 vCPUs (AMD EPYC).", "r²SCAN single point with band energies (12 atoms, 270 k-points, bands at 220 k-points): 12 s on 16 vCPUs (Intel Xeon).", "Together these used 23 vCPU-minutes."]}}